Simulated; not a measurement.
{"formula": "Hf3O", "space_group": "P6_322", "property": "Bader charges", "method": {"name": "r²SCAN, with Bader's analysis of the density", "program": "our DFT code", "known_error": "In our tests on over 100 crystals, our DFT code's and VASP's mean charges of an element differed by 0.01 e in the median, and by about 0.3 e at most, in perchlorates, where our DFT code's match a calculation with all the electrons."}, "notes": ["A Bader charge is not an oxidation state: in a salt it's usually smaller, and in an alloy it also counts how the atoms share the space.", "Our own script averages the atoms' charges, and gives any maximum of the density on a bond between two like atoms of a non-metal or metalloid to those atoms.", "Electrons between the atoms, as in an electride, count as an atom's unless the density has a maximum there.", "The values leave out spin–orbit coupling."], "caution": "The crystal's structure or ground state is in some doubt; see the notes after the results.", "values": {"mean_charges_e": {"Hf": 0.5, "O": -1.51}, "mean_basin_volumes_Å3": {"Hf": 19.6, "O": 9.8}}, "structure": {"cell": {"a": 5.57, "c": 5.099}, "sites": [["Hf", "6g", 0.3363, 0, 0], ["O", "2c", "1/3", "2/3", 0.25]], "relaxed_in": "r²SCAN", "starting_structure": "a calculated one from the Alexandria database"}, "ground_state": {"method": "r²SCAN", "program": "our DFT code", "energy_above_hull_meV_per_atom": 12, "magnetic_order": "none"}, "notes_on_the_results": {"notes": ["The remaining notes are on the crystal's structure and ground state.", "Another structure of this formula, one built by analogy with a form of Zr₃O, in space group R-3c, lies 6 meV per atom below the crystal."]}, "run_times": {"this_property": ["Our DFT code, r²SCAN single point with Bader charges (8 atoms, 810 k-points): 42 s on 4 vCPUs (AMD EPYC)."]}}